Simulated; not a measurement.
{"formula": "Rb2LiNbCl6", "space_group": "C2/m", "property": "orbital make-up of the electronic states", "method": {"name": "r²SCAN+rVV10, with Löwdin's projections of the states", "program": "our DFT code", "known_error": "In our tests on 61 crystals, our DFT code and VASP agreed within 0.05 eV on a centre and 1 point on a share nine times in ten, but another choice of orbitals often changes a share by 10 to 60% of itself, and typically moves a centre by 0.1 eV, or by 0.3 for an early metal's d and 0.7 for a metal's p."}, "notes": ["Our DFT code projects the states on free atoms' orbitals, made orthogonal by Löwdin's method, and our own script averages over energy, so counts and shares are approximate.", "A shell's centre is the mean energy of the middle 80% of its filled states, over all its element's atoms, and its marks are the means around their 10% and 90% points. Its count includes its share of the bonds, so a formally empty shell has one too.", "Energies are from the valence-band top, and states are counted down to −17 eV. A shell may have gaps between its marks, so its centre is a mean and needn't be a level. Weight in a distant band can pull a mark far out, and the centre too.", "The shares of the highest filled and the lowest empty state are means over any states that are degenerate with them. Those within 0.3 eV can differ, since a flatter band nearby can outweigh that state.", "The rest of the states lies in shells that aren't named, such as most elements' outer s, or in no orbital, as between the atoms. Most metals' empty p shells aren't projected on, so their neighbours' counts and shares take in part of that weight.", "These states are calculated without spin–orbit coupling, which would split Rb 4p.", "The remaining notes are on the crystal's structure and ground state.", "Without a U, the gap in r²SCAN+rVV10 of a compound with moments on an open d shell can be several times too narrow.", "r²SCAN+rVV10 can choose the wrong magnetic order, or give one to a crystal that really has none."], "caution": "The crystal's structure or ground state is in some doubt; see the notes after the results.", "structure": {"cell": {"a": 12.253, "b": 7.032, "c": 12.441, "beta": 108.63}, "sites": [["Rb", "4i", 0.1234, 0, 0.3801], ["Rb", "4i", 0.2967, 0, 0.8699], ["Li", "4i", 0.4101, 0, 0.238], ["Nb", "2a", 0, 0, 0], ["Nb", "2d", 0, 0.5, 0.5], ["Cl", "4i", 0.1972, 0, 0.1393], ["Cl", "4i", 0.3825, 0, 0.6323], ["Cl", "8j", 0.0578, 0.2477, 0.8864], ["Cl", "8j", 0.1244, 0.2533, 0.6207]], "relaxed_in": "r²SCAN+rVV10", "starting_structure": "a calculated one from the Alexandria database"}, "values": {"filled_shells": {"Rb 4p": {"electrons_per_atom": 6.0, "centre_eV": -11.34, "lower_mark_eV": -11.4, "upper_mark_eV": -11.3}, "Nb 4d": {"electrons_per_atom": 3.7, "centre_eV": null, "lower_mark_eV": null, "upper_mark_eV": -0.1}, "Cl 3p": {"electrons_per_atom": 5.6, "centre_eV": -4.23, "lower_mark_eV": -5.5, "upper_mark_eV": -3.2}}, "shares_within_0.3_eV_of_the_valence_band_top_percent": {"Nb 4d": 75, "Cl 3p": 21, "the rest": 4}, "shares_within_0.3_eV_of_the_conduction_band_bottom_percent": {"Nb 4d": 78, "Cl 3p": 17, "the rest": 4}, "shares_of_the_highest_filled_state_percent": {"Nb 4d": 74, "Cl 3p": 23, "the rest": 3}, "shares_of_the_lowest_empty_state_percent": {"Nb 4d": 79, "Cl 3p": 14, "the rest": 6}}, "ground_state": {"method": "r²SCAN+rVV10", "program": "our DFT code", "energy_above_hull_meV_per_atom": 21, "magnetic_order": "antiferromagnetic", "kind_of_order_is_decided_in_this_method": false}, "notes_on_the_results": {"notes": ["Part of Nb 4d lies far down, among the s bands, which pull its lower mark down to −9.8 eV, and can pull its centre too, which comes out at −3.18 eV, so neither is given as a value.", "The highest energy at which Rb 4p holds most of the states is −11.28 eV, and the next band begins 4.90 eV above that.", "The remaining notes are on the crystal's structure and ground state.", "The crystal's relaxation began in space group R-3m with 20 atoms in the primitive cell, and didn't keep that symmetry.", "The magnetic order is undecided, since the lowest states are too close to rank with confidence."]}, "run_times": {"this_property": ["Our DFT code, r²SCAN+rVV10 single point with density of states (40 atoms, 36 k-points, 200-point k-mesh for the density of states, spin-polarised): 5.5 min on 16 vCPUs (Intel Xeon)."]}}